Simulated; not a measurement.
{"formula": "Ca3YS4", "space_group": "Cmmm", "property": "relaxed structure and formation energy", "method": {"name": "r²SCAN", "program": "dft", "known_error": "On compounds other than oxides and halides in our tests, it missed measured formation enthalpies by 0.06 eV per atom and volumes by 1.6% on average. Its competing phases and elements may have used any of our builds. Put on one zero, their energies agreed within 0.13 meV per atom in nine of ten, but about one magnetic run in fifty ended in another state."}, "notes": ["A learned potential took the relaxation's first steps, and DFT finished it. No distortion of lower symmetry was looked for, except any that an order of spins or orbitals brings, so the crystal may be unstable against one.", "The hull is built from a list of measured and predicted phases of these elements, in the same method. Most of those were relaxed by a learned potential and then loosely by DFT, which in a few left the potential's cell as it was.", "In our tests the cohesive energies of 22 transition metals missed by 0.4 eV per atom on average, and a compound carries its elements' errors in proportion.", "The states at the Fermi level are averaged over about 0.1 eV.", "A label such as Ca1 counts that element's sites, in the structure's order.", "The formation energy is relative to fcc Ca, hcp Y (ferromagnetic in r²SCAN, unlike the real metal; the moments lower that metal by about 40 meV per Y atom) and orthorhombic S₈.", "Our list of phases has no other structure of this formula, so none was compared."], "values": {"formation_energy_eV_per_atom": -2.398, "energy_above_hull_meV_per_atom": 15, "cohesive_energy_eV_per_atom": 5.17, "band_gap_eV": 0.0, "states_at_fermi_level_per_eV_per_atom": 0.22, "unenhanced_sommerfeld_coefficient_mJ_per_K2_per_mol_of_atoms": 0.52, "density_g_per_cm3": 3.13, "volume_Å3_per_atom": 22.36, "magnetic_order": "none", "dimensions_of_bonding": 3, "is_polar": false, "nearest_neighbours_Å": {"Y–S": 2.78, "Ca–S": 2.82}, "neighbours": {"Ca1": "6 S (4 at 2.84 and 2 at 2.86 Å) [CaS₆ octahedron]", "Ca2": "6 S at 2.82 Å [CaS₆ octahedron]", "Y": "6 S (2 at 2.78 and 4 at 2.79 Å) [YS₆ octahedron]", "S1": "2 Y at 2.79 Å and 4 Ca (2 at 2.82 and 2 at 2.84 Å)", "S2": "1 Y at 2.78 Å and 5 Ca (4 at 2.82 and 1 at 2.86 Å)"}, "shortest_distances_of_other_pairs_Å": {"Ca–Ca": 3.97, "Y–Y": 3.97, "Ca–Y": 3.99}, "lowest_mixture_of_other_formulas": [{"formula": "CaS", "space_group": "Fm-3m", "share_of_atoms": 0.625, "formation_energy_eV_per_atom": -2.461, "structure_is_from": "the Materials Project"}, {"formula": "CaY2S3", "space_group": "P-3m1", "share_of_atoms": 0.375, "formation_energy_eV_per_atom": -2.333, "structure_is_by_analogy": true}], "energy_above_that_mixture_meV_per_atom": 15}, "structure": {"cell": {"a": 7.984, "b": 11.282, "c": 3.972}, "sites": [["Ca", "2a", 0, 0, 0], ["Ca", "4f", 0.25, 0.25, 0.5], ["Y", "2b", 0.5, 0, 0], ["S", "4h", 0.2548, 0, 0.5], ["S", "4i", 0, 0.2532, 0]], "relaxed_in": "r²SCAN", "before_relaxation": {"source": "a calculated one from the Alexandria database", "space_group": "Cmmm", "cell": {"a": 8.01, "b": 11.306, "c": 3.988}, "sites": [["Ca", "2a", 0, 0, 0], ["Ca", "4f", 0.25, 0.25, 0.5], ["Y", "2b", 0.5, 0, 0], ["S", "4h", 0.2548, 0, 0.5], ["S", "4i", 0, 0.2531, 0]]}}, "notes_on_the_results": {"notes": ["Through its 6 S, Ca1 shares edges with 10 Ca and 2 Y, and corners with 6 Y. Through its 6 S, Ca2 shares edges with 8 Ca and 4 Y, and corners with 6 Ca (Ca–S–Ca 178 to 179°). Through its 6 S, Y shares edges with 10 Ca and 2 Y, and corners with 6 Ca.", "The relaxed crystal is itself among the listed phases, one from Alexandria.", "No lower state came from starting with parallel or opposed spins."]}, "run_times": {"relaxation_and_ground_state": ["The learned potential PET-MAD, first guess at the structure, which DFT may not use (8 atoms): 12 s on 4 vCPUs (AMD EPYC).", "r²SCAN single point, 10 runs (8 atoms): from 6 s (225 k-points, light settings) to 15 s (540 k-points) on 4 vCPUs (AMD EPYC), summing to 1.9 min.", "r²SCAN single point, 4 runs (16 atoms, spin-polarised, light settings): from 8 s (5×5×5 k-mesh) to 13 s (160 k-points) on 16 vCPUs (AMD EPYC), summing to 41 s.", "r²SCAN relaxation (8 atoms, 240 k-points, 4 steps): 8 s on 16 vCPUs (AMD EPYC).", "r²SCAN single point with band energies (8 atoms, 250 k-points, bands at 198 k-points): 8 s on 16 vCPUs (AMD EPYC).", "Together these used 23 vCPU-minutes."]}}